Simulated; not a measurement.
{"formula": "K4ScPu3Te8", "space_group": "R-3m", "property": "band gap", "method": {"name": "HSE06, without phonons or spin–orbit coupling", "program": "dft", "known_error": "We have no test on such magnets, and in our tests on four magnetic dioxides of actinides HSE06 missed the measured gap by 0.3 eV on average."}, "notes": ["Whether the gap is direct is left open, since the calculated cell is nearly 4 copies of a smaller one, whose bands it folds together.", "Spin–orbit coupling, which is left out, splits the 5f bands of plutonium, and may change this gap markedly.", "The remaining notes are on the crystal's structure and ground state.", "A partly filled 5f shell has several states in r²SCAN, and a calculation can end in one that is up to 0.1 eV per atom above the lowest, with another gap and another ranking of the magnetic orders.", "r²SCAN+rVV10 can choose the wrong magnetic order, or give one to a crystal that really has none."], "caution": "The crystal's structure or ground state is in some doubt; see the notes after the results.", "structure": {"cell": {"a": 9.012, "c": 24.176}, "sites": [["K", "3a", 0, 0, 0], ["K", "9e", 0.5, 0, 0], ["Sc", "3b", 0, 0, 0.5], ["Pu", "9d", 0.5, 0, 0.5], ["Te", "6c", 0, 0, 0.2392], ["Te", "18h", 0.1593, 0.8407, 0.5694]], "relaxed_in": "r²SCAN+rVV10", "starting_structure": "a calculated one from the Alexandria database"}, "values": {"band_gap_eV": 1.74, "gap_type": null, "least_direct_gap_eV": null, "band_gap_with_spin_orbit_eV": null}, "ground_state": {"method": "r²SCAN+rVV10", "program": "dft", "energy_above_hull_meV_per_atom": 3, "band_gap_eV": 0.75, "band_gap_with_spin_orbit_eV": 0.66, "magnetic_order": "ferromagnetic", "kind_of_order_is_decided_in_this_method": false}, "notes_on_the_results": {"notes": ["HSE06 with spin–orbit coupling isn't set up here for magnets. The change that the coupling makes in r²SCAN+rVV10 would leave a gap of 1.65 eV, but what it does to this partly filled shell there needn't hold in HSE06.", "The remaining notes are on the crystal's structure and ground state.", "The ground state's moments on plutonium are the spins alone, without the orbital moments that spin–orbit coupling brings. The real moments on plutonium, and their order, may be quite different, or they may vanish.", "The magnetic order is undecided, since the lowest states are too close to rank with confidence.", "A run with spin–orbit coupling can settle in several states, so it was started both afresh and from the saved density of a run without the coupling. The start from the density gives the values with the coupling, since it ended 12 meV per Pu atom below the fresh start, which had a gap of 0.50 eV. These starts can't rule out a still lower state. Each run that read the density was on the DFT code, and its time includes a repeat of the run that saved it."]}, "run_times": {"this_property": ["HSE06 single point with band energies (16 atoms, 16 k-points, bands at 3 k-points, spin-polarised): 9.3 min on 16 vCPUs (Intel Xeon).", "HSE06 single point with band energies (16 atoms, 16 k-points, bands at 3 k-points, spin-polarised): 7.1 min on 32 vCPUs (Intel Xeon).", "PBEsol+U single point, 2 runs (16 atoms, 9 k-points, spin-polarised): 14 to 70 s each on 4 vCPUs (Intel Xeon).", "PBEsol+U search for the lowest filling of the orbitals (16 atoms, 9 k-points, spin-polarised, light settings): 5.5 min on 4 vCPUs (Intel Xeon).", "Together these used 6.7 vCPU-hours."]}}